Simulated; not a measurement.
{"formula": "NaInGa2Cl8", "space_group": "P-3", "property": "orbital make-up of the electronic states", "method": {"name": "r²SCAN+rVV10, with Löwdin's projections of the states", "program": "our DFT code", "known_error": "In our tests on 61 crystals, our DFT code and VASP agreed within 0.05 eV on a centre and 1 point on a share nine times in ten, but another choice of orbitals often changes a share by 10 to 60% of itself, and typically moves a centre by 0.1 eV, or by 0.3 for an early metal's d and 0.7 for a metal's p."}, "notes": ["Our DFT code projects the states on free atoms' orbitals, made orthogonal by Löwdin's method, and our own script averages over energy, so counts and shares are approximate.", "A shell's centre is the mean energy of the middle 80% of its filled states, over all its element's atoms, and its marks are the means around their 10% and 90% points. Its count includes its share of the bonds, so a formally empty shell has one too.", "Energies are from the valence-band top, and states are counted down to −17 eV. A shell may have gaps between its marks, so its centre is a mean and needn't be a level. Weight in a distant band can pull a mark far out, and the centre too.", "The shares of the highest filled and the lowest empty state are means over any states that are degenerate with them. Those within 0.3 eV can differ, since a flatter band nearby can outweigh that state.", "The rest of the states lies in shells that aren't named, such as most elements' outer s, or in no orbital, as between the atoms. Most metals' empty p shells aren't projected on, so their neighbours' counts and shares take in part of that weight.", "These states are calculated without spin–orbit coupling, which would split In 5p.", "The remaining notes are on the crystal's structure and ground state.", "The gap of a halide in r²SCAN+rVV10 is typically 25 to 35% too narrow, by our tests."], "values": {"filled_shells": {"In 5s": {"electrons_per_atom": 2.0, "centre_eV": -1.23, "lower_mark_eV": -3.2, "upper_mark_eV": 0.0}, "In 5p": {"electrons_per_atom": 0.6, "centre_eV": null, "lower_mark_eV": null, "upper_mark_eV": -1.0}, "Ga 4s": {"electrons_per_atom": 0.8, "centre_eV": -7.87, "lower_mark_eV": -14.7, "upper_mark_eV": -5.3}, "Ga 4p": {"electrons_per_atom": 1.5, "centre_eV": null, "lower_mark_eV": null, "upper_mark_eV": -2.3}, "Cl 3p": {"electrons_per_atom": 5.4, "centre_eV": -1.64, "lower_mark_eV": -3.7, "upper_mark_eV": -0.6}}, "shares_within_0.3_eV_of_the_valence_band_top_percent": {"Cl 3p": 51, "In 5s": 48, "the rest": 1}, "shares_within_0.3_eV_of_the_conduction_band_bottom_percent": {"In 5p": 66, "Cl 3p": 12, "Ga 4s": 9, "Ga 4p": 1, "the rest": 13}, "shares_of_the_highest_filled_state_percent": {"Cl 3p": 51, "In 5s": 48, "the rest": 1}, "shares_of_the_lowest_empty_state_percent": {"In 5p": 47, "Ga 4s": 14, "Cl 3p": 13, "Ga 4p": 4, "the rest": 22}}, "structure": {"cell": {"a": 6.297, "c": 9.238}, "sites": [["Na", "1a", 0, 0, 0], ["In", "1b", 0, 0, 0.5], ["Ga", "2d", "1/3", "2/3", 0.2594], ["Cl", "2d", "1/3", "2/3", 0.4952], ["Cl", "6g", 0.001, 0.339, 0.187]], "relaxed_in": "r²SCAN+rVV10", "starting_structure": "a calculated one from the Alexandria database"}, "ground_state": {"method": "r²SCAN+rVV10", "program": "our DFT code", "energy_above_hull_meV_per_atom": 5, "magnetic_order": "none"}, "notes_on_the_results": {"notes": ["Part of In 5p lies far down, among the s bands, which pull its lower mark down to −14.5 eV, and can pull its centre too, which comes out at −3.51 eV, so neither is given as a value.", "Part of Ga 4p lies far down, among the s bands, which pull its lower mark down to −14.7 eV, and can pull its centre too, which comes out at −7.04 eV, so neither is given as a value."]}, "run_times": {"this_property": ["Our DFT code, r²SCAN+rVV10 single point with density of states (12 atoms, 75 k-points, 600-point k-mesh for the density of states): 26 s on 16 vCPUs (Intel Xeon)."]}}